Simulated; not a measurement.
{"formula": "NaNbCl6", "space_group": "P2_1/c", "property": "band gap under pressure", "method": {"name": "r²SCAN+rVV10, from cells of slightly less and more volume with the shape and atoms relaxed, at 0 K", "program": "dft", "known_error": "In our tests of r²SCAN on nine mostly stiff crystals without moments, the gap's dE/d ln V was on average 1.0 eV from the measured one and its dE/dP 7 meV per GPa, though a soft crystal's error per GPa can be many times that."}, "notes": ["Its molecules, chains or layers are only weakly bound to one another, so the modulus, and any slope per GPa, is rough.", "The remaining notes are on the crystal's structure and ground state.", "The gap of a halide in r²SCAN+rVV10 is typically 25 to 35% too narrow, by our tests."], "caution": "Some of these results are doubtful; see the notes after them.", "structure": {"cell": {"a": 6.308, "b": 6.79, "c": 18.73, "beta": 91.15}, "sites": [["Na", "4e", 0.2033, 0.1878, 0.2527], ["Nb", "4e", 0.2592, 0.7145, 0.6129], ["Cl", "4e", 0.0506, 0.0345, 0.8461], ["Cl", "4e", 0.0816, 0.0097, 0.654], ["Cl", "4e", 0.1056, 0.7472, 0.0028], ["Cl", "4e", 0.3835, 0.6826, 0.7391], ["Cl", "4e", 0.4146, 0.0852, 0.0889], ["Cl", "4e", 0.4409, 0.1052, 0.4107]], "relaxed_in": "r²SCAN+rVV10", "starting_structure": "a measured one from the Crystallography Open Database"}, "values": {"gap_slope_with_pressure_meV_per_GPa": -29.0, "gap_slope_with_log_volume_eV": 0.42, "least_direct_gap_slope_with_log_volume_eV": 0.27, "hydrostatic_bulk_modulus_GPa": 14.5}, "ground_state": {"method": "r²SCAN+rVV10", "program": "dft", "energy_above_hull_meV_per_atom": 0, "band_gap_eV": 2.54, "magnetic_order": "none"}, "notes_on_the_results": {"notes": ["With 2% less and more volume (steps of 0.02 in ln V), and the shape and atoms relaxed, the pressure changes by +0.31 and −0.26 GPa, which is a bulk modulus of 14.5 GPa. Each 1% of volume changes a by 0.38%, b by 0.27% and c by 0.35%, and the angles too.", "The r²SCAN+rVV10 gap changes by −11 meV when squeezed and by +6 meV when stretched, so dE/d ln V is 0.42 eV and dE/dP is −29.0 meV per GPa. The two sides differ, so that slope is rough.", "The least direct gap changes by −5 meV when squeezed and by +6 meV when stretched, so its dE/d ln V is 0.27 eV and its dE/dP is −18.6 meV per GPa.", "A slope of under 1 eV in the volume is within the method's error, so even its sign is unsure."]}, "run_times": {"this_property": ["r²SCAN+rVV10 relaxation in a fixed cell, 9 runs (32 atoms, 50 k-points): from 27 s (1 step) to 57 s (6 steps) on 16 vCPUs (AMD EPYC), summing to 5.6 min.", "r²SCAN+rVV10 single point with band energies, 3 runs (32 atoms, 12 k-points, bands at 36 k-points): 13 to 21 s each on 16 vCPUs, summing to 53 s.", "Together these used 1.7 vCPU-hours."]}}